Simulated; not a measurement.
{"material": "amorphous Si₀.₆Hf₀.₄O₁.₂₂N₀.₅₂ on 4H-SiC", "family": "amorphous insulators on GaN and silicon carbide", "design": {"channel": "4H-SiC", "host": "Si", "guest": "Hf", "share": 0.4, "nitrogen": 0.3}, "what": "one periodic stack of amorphous Si₀.₆Hf₀.₄O₁.₂₂N₀.₅₂ and 4H-SiC(0001), with two interfaces", "formula": "Hf16C120H24N24O56Si144", "method": "Quenched from the melt with the learned potential PET-MAD, and partly relaxed in r²SCAN with the channel's inner planes held. The barriers use this stack's line-up, HSE06 edges for the channel, and dielectric-dependent PBE0 edges for the vibrating glass. The channel is two mirrored halves, whose backs are capped with hydrogen and face each other across a gap.", "check_against_measurements": {"summary": "Barriers for holes were compared with 18 photoemission values from three groups, mostly of simple oxides on GaN. A change of insulator within one group's values was 0.63 eV off, against 1.03 eV for predicting no change, but among the metal oxides alone it was hardly better than predicting no change. Barriers for electrons failed the same check (1.6 eV off, no better than no change), and oxynitrides, the interface's own dipole and the other properties are unchecked.", "properties": {"barrier for holes": {"bar": "missed, with an error in a change of 0.63 eV, where 0.5 was allowed and predicting no change gives 1.03", "least_change_taken_as_resolved": "0.65 eV"}}, "failed": {"barrier for electrons": "an error in a change of 1.63 eV, against a bar of 0.50 and 1.60 for predicting no change"}}, "known_limit": "Against 12 measured cases on GaN and SiC, ten of this method's conduction edges were within about 0.8 eV, as often high as low. MgO's was about 3 eV too low, and that of an oxide of Al and Ti 1.5 eV too high. So a change in the barrier for electrons between insulators was no better than predicting none.", "caveats": ["By our own rule, a cell is partly crystallised if its cations' strongest Bragg peak is over half a perfect crystal's. Glassy ones have 0.15 to 0.4 of it, and some lie between.", "The hybrid's gaps of these glasses can miss those of real films by about 2 eV either way. Silica's is 9.9 eV against a measured 8.9 (Afanas'ev and Stesmans, 2000), and MgO's barriers on GaN are 2.3 eV for holes and 0.1 for electrons, against a measured 1.2 and 2.8 (Supardan and colleagues, 2019)."], "against_photoemission": "This very pair wasn't compared. In the check's SiO₂ on 4H-SiC, the insulator's conduction edge over the channel's valence edge is 0.13 eV above one group's measured value, and the barrier for holes is 0.88 eV above one group's measured value. Nitrogen moves the valence edge, and this design may miss by another amount.", "quench_ps": 13.8, "partly_crystallised": false, "strongest_bragg_peak_of_the_cations": 0.265, "barriers_ev": {"electrons": 1.484, "holes": 1.224}, "r2scan_gap_at_one_k_point_ev": 1.926, "largest_force_left_ev_angstrom": 0.099, "structure_from_learned_potential": {"lattice_angstrom": [[9.228, 5.328, 0.0], [-9.228, 5.328, 0.0], [0.0, 0.0, 46.063]], "sites_fractional": [["Si", 0.996, 0.4983, 0.5926], ["Si", 0.1637, 0.8324, 0.5942], ["Si", 0.0026, 0.0002, 0.5929], ["Si", 0.1688, 0.3365, 0.5931], ["Si", 0.3285, 0.6675, 0.5952], ["Si", 0.3354, 0.1724, 0.5946], ["Si", 0.5001, 0.5045, 0.5916], ["Si", 0.666, 0.837, 0.5991], ["Si", 0.4986, 0.0078, 0.5956], ["Si", 0.6709, 0.3403, 0.5943], ["Si", 0.8345, 0.674, 0.5927], ["Si", 0.8406, 0.1654, 0.5986], ["C", 0.1637, 0.6658, 0.5806], ["C", 0.3311, 0.0028, 0.5816], ["C", 0.1687, 0.1691, 0.5804], ["C", 0.3333, 0.5041, 0.58], ["C", 0.4993, 0.8371, 0.5836], ["C", 0.503, 0.3363, 0.5807], ["C", 0.666, 0.6726, 0.5816], ["C", 0.8322, 0.9995, 0.5826], ["C", 0.6734, 0.1714, 0.5833], ["C", 0.8331, 0.5045, 0.5805], ["C", 0.0012, 0.8349, 0.579], ["C", 0.9989, 0.3318, 0.5818], ["Si", 0.1662, 0.6666, 0.5399], ["Si", 0.3326, 0.0005, 0.5404], ["Si", 0.1671, 0.1666, 0.5397], ["Si", 0.333, 0.501, 0.5396], ["Si", 0.5003, 0.8341, 0.5414], ["Si", 0.5005, 0.3333, 0.5397], ["Si", 0.6667, 0.6689, 0.5402], ["Si", 0.8321, 0.9997, 0.541], ["Si", 0.6687, 0.1673, 0.5411], ["Si", 0.8332, 0.5008, 0.5396], ["Si", 0.0004, 0.8336, 0.5392], ["Si", 0.9991, 0.332, 0.5403], ["C", 0.1667, 0.5, 0.5267], ["C", 0.3333, 0.8333, 0.5267], ["C", 0.1667, 1.0, 0.5267], ["C", 0.3333, 0.3333, 0.5267], ["C", 0.5, 0.6667, 0.5267], ["C", 0.5, 0.1667, 0.5267], ["C", 0.6667, 0.5, 0.5267], ["C", 0.8333, 0.8333, 0.5267], ["C", 0.6667, 1.0, 0.5267], ["C", 0.8333, 0.3333, 0.5267], ["C", 0.0, 0.6667, 0.5267], ["C", 0.0, 0.1667, 0.5267], ["Si", 0.1667, 0.5, 0.4856], ["Si", 0.3333, 0.8333, 0.4856], ["Si", 0.1667, 1.0, 0.4856], ["Si", 0.3333, 0.3333, 0.4856], ["Si", 0.5, 0.6667, 0.4856], ["Si", 0.5, 0.1667, 0.4856], ["Si", 0.6667, 0.5, 0.4856], ["Si", 0.8333, 0.8333, 0.4856], ["Si", 0.6667, 1.0, 0.4856], ["Si", 0.8333, 0.3333, 0.4856], ["Si", 0.0, 0.6667, 0.4856], ["Si", 0.0, 0.1667, 0.4856], ["C", 0.1667, 0.6667, 0.4719], ["C", 0.3333, 0.0, 0.4719], ["C", 0.1667, 0.1667, 0.4719], ["C", 0.3333, 0.5, 0.4719], ["C", 0.5, 0.8333, 0.4719], ["C", 0.5, 0.3333, 0.4719], ["C", 0.6667, 0.6667, 0.4719], ["C", 0.8333, 0.0, 0.4719], ["C", 0.6667, 0.1667, 0.4719], ["C", 0.8333, 0.5, 0.4719], ["C", 0.0, 0.8333, 0.4719], ["C", 0.0, 0.3333, 0.4719], ["Si", 0.1667, 0.6667, 0.4309], ["Si", 0.3333, 0.0, 0.4309], ["Si", 0.1667, 0.1667, 0.4309], ["Si", 0.3333, 0.5, 0.4309], ["Si", 0.5, 0.8333, 0.4309], ["Si", 0.5, 0.3333, 0.4309], ["Si", 0.6667, 0.6667, 0.4309], ["Si", 0.8333, 0.0, 0.4309], ["Si", 0.6667, 0.1667, 0.4309], ["Si", 0.8333, 0.5, 0.4309], ["Si", 0.0, 0.8333, 0.4309], ["Si", 0.0, 0.3333, 0.4309], ["C", 1.0, 0.5, 0.4174], ["C", 0.1667, 0.8333, 0.4174], ["C", 0.0, 0.0, 0.4174], ["C", 0.1667, 0.3333, 0.4174], ["C", 0.3333, 0.6667, 0.4174], ["C", 0.3333, 0.1667, 0.4174], ["C", 0.5, 0.5, 0.4174], ["C", 0.6667, 0.8333, 0.4174], ["C", 0.5, 1.0, 0.4174], ["C", 0.6667, 0.3333, 0.4174], ["C", 0.8333, 0.6667, 0.4174], ["C", 0.8333, 0.1667, 0.4174], ["Si", 1.0, 0.5, 0.3763], ["Si", 0.1667, 0.8333, 0.3763], ["Si", 0.0, 0.0, 0.3763], ["Si", 0.1667, 0.3333, 0.3763], ["Si", 0.3333, 0.6667, 0.3763], ["Si", 0.3333, 0.1667, 0.3763], ["Si", 0.5, 0.5, 0.3763], ["Si", 0.6667, 0.8333, 0.3763], ["Si", 0.5, 1.0, 0.3763], ["Si", 0.6667, 0.3333, 0.3763], ["Si", 0.8333, 0.6667, 0.3763], ["Si", 0.8333, 0.1667, 0.3763], ["C", 0.1667, 0.6667, 0.3626], ["C", 0.3333, 0.0, 0.3626], ["C", 0.1667, 0.1667, 0.3626], ["C", 0.3333, 0.5, 0.3626], ["C", 0.5, 0.8333, 0.3626], ["C", 0.5, 0.3333, 0.3626], ["C", 0.6667, 0.6667, 0.3626], ["C", 0.8333, 0.0, 0.3626], ["C", 0.6667, 0.1667, 0.3626], ["C", 0.8333, 0.5, 0.3626], ["C", 0.0, 0.8333, 0.3626], ["C", 0.0, 0.3333, 0.3626], ["H", 0.1667, 0.6667, 0.3394], ["H", 0.3333, 0.0, 0.3394], ["H", 0.1667, 0.1667, 0.3394], ["H", 0.3333, 0.5, 0.3394], ["H", 0.5, 0.8333, 0.3394], ["H", 0.5, 0.3333, 0.3394], ["H", 0.6667, 0.6667, 0.3394], ["H", 0.8333, 0.0, 0.3394], ["H", 0.6667, 0.1667, 0.3394], ["H", 0.8333, 0.5, 0.3394], ["H", 0.0, 0.8333, 0.3394], ["H", 0.0, 0.3333, 0.3394], ["Si", 0.006, 0.5011, 0.001], ["Si", 0.1669, 0.842, 0.9991], ["Si", 0.0011, 0.004, 0.0026], ["Si", 0.171, 0.334, 0.9994], ["Si", 0.3301, 0.6758, 0.0007], ["Si", 0.3375, 0.1722, 0.001], ["Si", 0.496, 0.5053, 0.996], ["Si", 0.6669, 0.8387, 0.9976], ["Si", 0.5063, 0.0051, 0.9993], ["Si", 0.6695, 0.3354, 0.9995], ["Si", 0.8342, 0.6651, 0.0003], ["Si", 0.8386, 0.1696, 0.9989], ["C", 0.1652, 0.6738, 0.0142], ["C", 0.3376, 0.0035, 0.013], ["C", 0.171, 0.1708, 0.0151], ["C", 0.3333, 0.5058, 0.0124], ["C", 0.5021, 0.8369, 0.013], ["C", 0.5034, 0.3408, 0.012], ["C", 0.666, 0.6692, 0.0112], ["C", 0.8315, 0.0008, 0.0137], ["C", 0.6705, 0.1702, 0.0131], ["C", 0.836, 0.5, 0.0138], ["C", 0.9993, 0.8338, 0.0139], ["C", 0.0043, 0.3335, 0.0136], ["Si", 0.1662, 0.6684, 0.0549], ["Si", 0.3341, 0.0002, 0.0544], ["Si", 0.1676, 0.1679, 0.0553], ["Si", 0.3335, 0.5009, 0.054], ["Si", 0.5009, 0.834, 0.0544], ["Si", 0.5007, 0.3353, 0.0539], ["Si", 0.666, 0.6671, 0.0536], ["Si", 0.8322, 0.9998, 0.0546], ["Si", 0.6674, 0.1673, 0.0543], ["Si", 0.8337, 0.4998, 0.0547], ["Si", 0.9999, 0.8328, 0.0548], ["Si", 0.0008, 0.3328, 0.0545], ["C", 0.1667, 0.5, 0.0682], ["C", 0.3333, 0.8333, 0.0682], ["C", 0.1667, 1.0, 0.0682], ["C", 0.3333, 0.3333, 0.0682], ["C", 0.5, 0.6667, 0.0682], ["C", 0.5, 0.1667, 0.0682], ["C", 0.6667, 0.5, 0.0682], ["C", 0.8333, 0.8333, 0.0682], ["C", 0.6667, 1.0, 0.0682], ["C", 0.8333, 0.3333, 0.0682], ["C", 0.0, 0.6667, 0.0682], ["C", 0.0, 0.1667, 0.0682], ["Si", 0.1667, 0.5, 0.1093], ["Si", 0.3333, 0.8333, 0.1093], ["Si", 0.1667, 1.0, 0.1093], ["Si", 0.3333, 0.3333, 0.1093], ["Si", 0.5, 0.6667, 0.1093], ["Si", 0.5, 0.1667, 0.1093], ["Si", 0.6667, 0.5, 0.1093], ["Si", 0.8333, 0.8333, 0.1093], ["Si", 0.6667, 1.0, 0.1093], ["Si", 0.8333, 0.3333, 0.1093], ["Si", 0.0, 0.6667, 0.1093], ["Si", 0.0, 0.1667, 0.1093], ["C", 0.1667, 0.6667, 0.123], ["C", 0.3333, 0.0, 0.123], ["C", 0.1667, 0.1667, 0.123], ["C", 0.3333, 0.5, 0.123], ["C", 0.5, 0.8333, 0.123], ["C", 0.5, 0.3333, 0.123], ["C", 0.6667, 0.6667, 0.123], ["C", 0.8333, 0.0, 0.123], ["C", 0.6667, 0.1667, 0.123], ["C", 0.8333, 0.5, 0.123], ["C", 0.0, 0.8333, 0.123], ["C", 0.0, 0.3333, 0.123], ["Si", 0.1667, 0.6667, 0.164], ["Si", 0.3333, 0.0, 0.164], ["Si", 0.1667, 0.1667, 0.164], ["Si", 0.3333, 0.5, 0.164], ["Si", 0.5, 0.8333, 0.164], ["Si", 0.5, 0.3333, 0.164], ["Si", 0.6667, 0.6667, 0.164], ["Si", 0.8333, 0.0, 0.164], ["Si", 0.6667, 0.1667, 0.164], ["Si", 0.8333, 0.5, 0.164], ["Si", 0.0, 0.8333, 0.164], ["Si", 0.0, 0.3333, 0.164], ["C", 1.0, 0.5, 0.1775], ["C", 0.1667, 0.8333, 0.1775], ["C", 0.0, 0.0, 0.1775], ["C", 0.1667, 0.3333, 0.1775], ["C", 0.3333, 0.6667, 0.1775], ["C", 0.3333, 0.1667, 0.1775], ["C", 0.5, 0.5, 0.1775], ["C", 0.6667, 0.8333, 0.1775], ["C", 0.5, 1.0, 0.1775], ["C", 0.6667, 0.3333, 0.1775], ["C", 0.8333, 0.6667, 0.1775], ["C", 0.8333, 0.1667, 0.1775], ["Si", 1.0, 0.5, 0.2186], ["Si", 0.1667, 0.8333, 0.2186], ["Si", 0.0, 0.0, 0.2186], ["Si", 0.1667, 0.3333, 0.2186], ["Si", 0.3333, 0.6667, 0.2186], ["Si", 0.3333, 0.1667, 0.2186], ["Si", 0.5, 0.5, 0.2186], ["Si", 0.6667, 0.8333, 0.2186], ["Si", 0.5, 1.0, 0.2186], ["Si", 0.6667, 0.3333, 0.2186], ["Si", 0.8333, 0.6667, 0.2186], ["Si", 0.8333, 0.1667, 0.2186], ["C", 0.1667, 0.6667, 0.2323], ["C", 0.3333, 0.0, 0.2323], ["C", 0.1667, 0.1667, 0.2323], ["C", 0.3333, 0.5, 0.2323], ["C", 0.5, 0.8333, 0.2323], ["C", 0.5, 0.3333, 0.2323], ["C", 0.6667, 0.6667, 0.2323], ["C", 0.8333, 0.0, 0.2323], ["C", 0.6667, 0.1667, 0.2323], ["C", 0.8333, 0.5, 0.2323], ["C", 0.0, 0.8333, 0.2323], ["C", 0.0, 0.3333, 0.2323], ["H", 0.1667, 0.6667, 0.2556], ["H", 0.3333, 0.0, 0.2556], ["H", 0.1667, 0.1667, 0.2556], ["H", 0.3333, 0.5, 0.2556], ["H", 0.5, 0.8333, 0.2556], ["H", 0.5, 0.3333, 0.2556], ["H", 0.6667, 0.6667, 0.2556], ["H", 0.8333, 0.0, 0.2556], ["H", 0.6667, 0.1667, 0.2556], ["H", 0.8333, 0.5, 0.2556], ["H", 0.0, 0.8333, 0.2556], ["H", 0.0, 0.3333, 0.2556], ["N", 0.9323, 0.5868, 0.6718], ["O", 0.5046, 0.9913, 0.7372], ["O", 0.1674, 0.8765, 0.9627], ["O", 0.2367, 0.9039, 0.7556], ["O", 0.5956, 0.0024, 0.6761], ["O", 0.3651, 0.2996, 0.7499], ["O", 0.8018, 0.8624, 0.735], ["O", 0.8499, 0.1641, 0.9638], ["O", 0.8139, 0.3665, 0.899], ["Si", 0.4516, 0.485, 0.8822], ["Hf", 0.6822, 0.6796, 0.9364], ["O", 0.0111, 0.9821, 0.6279], ["Si", 0.7895, 0.0093, 0.8262], ["O", 0.2444, 0.5267, 0.9257], ["N", 0.9886, 0.7086, 0.7288], ["Hf", 0.8488, 0.4731, 0.9406], ["O", 0.3258, 0.1626, 0.9652], ["Si", 0.3698, 0.0511, 0.8138], ["Si", 0.0419, 0.2533, 0.6554], ["O", 0.5234, 0.0073, 0.9636], ["N", 0.9763, 0.8492, 0.6782], ["O", 0.5601, 0.6262, 0.9015], ["Hf", 0.7668, 0.5007, 0.8732], ["Si", 0.9801, 0.5612, 0.7475], ["Hf", 0.9364, 0.9683, 0.7682], ["O", 0.2099, 0.1571, 0.8645], ["N", 0.6652, 0.8379, 0.6373], ["N", 0.5445, 0.7361, 0.7001], ["O", 0.8079, 0.5976, 0.9128], ["Si", 0.3171, 0.4339, 0.9398], ["O", 0.1191, 0.4333, 0.8292], ["Hf", 0.9223, 0.3688, 0.8155], ["N", 0.4058, 0.5596, 0.8534], ["O", 0.2515, 0.8738, 0.699], ["Si", 0.7368, 0.9945, 0.6587], ["O", 0.4359, 0.9671, 0.7944], ["O", 0.1905, 0.3317, 0.9636], ["N", 0.8643, 0.1542, 0.6375], ["Si", 0.1486, 0.8833, 0.7253], ["N", 0.1384, 0.8152, 0.6313], ["O", 0.5077, 0.0816, 0.8951], ["N", 0.1078, 0.1733, 0.6778], ["Hf", 0.3669, 0.545, 0.7582], ["O", 0.4305, 0.8365, 0.862], ["O", 0.0179, 0.4788, 0.7227], ["Si", 0.2921, 0.2546, 0.7822], ["N", 0.9924, 0.1828, 0.8995], ["O", 0.1222, 0.1345, 0.7811], ["N", 0.483, 0.5144, 0.958], ["Si", 0.9966, 0.0074, 0.6926], ["O", 0.4832, 0.4975, 0.6275], ["Hf", 0.81, 0.1822, 0.8853], ["O", 0.3835, 0.1889, 0.7967], ["O", 0.3106, 0.7011, 0.966], ["Si", 0.9951, 0.8338, 0.6425], ["O", 0.7539, 0.2999, 0.6761], ["Si", 0.3864, 0.9011, 0.7624], ["Si", 0.1476, 0.4765, 0.7052], ["Hf", 0.2842, 0.2515, 0.7102], ["O", 0.9196, 0.9887, 0.8398], ["N", 0.1015, 0.0203, 0.7232], ["O", 0.7027, 0.0233, 0.9156], ["O", 0.6406, 0.8503, 0.8323], ["Si", 0.5726, 0.926, 0.9403], ["O", 0.8649, 0.8526, 0.9166], ["Si", 0.2907, 0.4996, 0.8235], ["O", 0.8488, 0.4638, 0.8391], ["O", 0.9739, 0.4792, 0.629], ["N", 0.6642, 0.8494, 0.9584], ["N", 0.1551, 0.0462, 0.9162], ["Hf", 0.0062, 0.8711, 0.8318], ["O", 0.3961, 0.4204, 0.6749], ["Hf", 0.5814, 0.6416, 0.6668], ["O", 0.3695, 0.6736, 0.8118], ["Si", 0.1549, 0.1875, 0.8958], ["O", 0.8361, 0.996, 0.6856], ["O", 0.8255, 0.6444, 0.9643], ["O", 0.355, 0.2125, 0.6306], ["O", 0.2533, 0.6425, 0.6914], ["O", 0.2042, 0.9365, 0.8212], ["Hf", 0.145, 0.6552, 0.6563], ["O", 0.8426, 0.696, 0.6282], ["Hf", 0.4365, 0.8481, 0.7057], ["O", 0.8162, 0.0282, 0.7908], ["Hf", 0.0377, 0.8103, 0.9052], ["N", 0.5476, 0.4012, 0.8708], ["O", 0.2995, 0.6568, 0.6301], ["Si", 0.894, 0.6822, 0.6961], ["N", 0.8025, 0.1628, 0.8408], ["Si", 0.8351, 0.4324, 0.6539], ["O", 0.5702, 0.6187, 0.7503], ["O", 0.6861, 0.3634, 0.6309], ["Hf", 0.4062, 0.1816, 0.8775], ["Hf", 0.5493, 0.168, 0.6648], ["O", 0.0649, 0.3989, 0.6739], ["O", 0.2402, 0.8889, 0.8864], ["Si", 0.1736, 0.6068, 0.9437], ["Si", 0.1734, 0.0324, 0.9525], ["O", 0.0863, 0.659, 0.921], ["O", 0.9223, 0.8159, 0.7932], ["N", 0.1808, 0.3335, 0.6299], ["N", 0.94, 0.4818, 0.7784], ["N", 0.0203, 0.0168, 0.9665], ["Si", 0.4736, 0.7418, 0.8416], ["N", 0.7152, 0.6293, 0.6975], ["O", 0.421, 0.193, 0.6903], ["N", 0.3166, 0.35, 0.9059], ["O", 0.493, 0.0421, 0.6295], ["N", 0.022, 0.5022, 0.9641], ["Si", 0.6633, 0.7173, 0.7232], ["Si", 0.3998, 0.9064, 0.8906], ["O", 0.3543, 0.7367, 0.7513], ["O", 0.6832, 0.3392, 0.9638], ["O", 0.9366, 0.7297, 0.8658], ["O", 0.4608, 0.1198, 0.8425], ["Si", 0.3383, 0.3493, 0.6433], ["Hf", 0.8968, 0.0415, 0.9359], ["N", 0.3166, 0.4162, 0.7948], ["O", 0.4338, 0.834, 0.9186], ["N", 0.2425, 0.4228, 0.724]]}, "structure_after_r2scan": {"lattice_angstrom": [[9.228, 5.328, 0.0], [-9.228, 5.328, 0.0], [0.0, 0.0, 46.063]], "sites_fractional": [["Si", 0.9956, 0.4948, 0.5934], ["Si", 0.1612, 0.8292, 0.5947], ["Si", 0.9991, 0.9957, 0.593], ["Si", 0.1665, 0.3326, 0.5937], ["Si", 0.3265, 0.6657, 0.596], ["Si", 0.3332, 0.1679, 0.5945], ["Si", 0.4972, 0.4998, 0.5918], ["Si", 0.6635, 0.8318, 0.599], ["Si", 0.4966, 0.0032, 0.5957], ["Si", 0.6695, 0.3359, 0.5947], ["Si", 0.8309, 0.668, 0.5929], ["Si", 0.8378, 0.1603, 0.5985], ["C", 0.162, 0.6631, 0.5809], ["C", 0.3294, 0.9992, 0.5816], ["C", 0.1661, 0.1653, 0.5807], ["C", 0.331, 0.5012, 0.5806], ["C", 0.4977, 0.8337, 0.5836], ["C", 0.5016, 0.3329, 0.5809], ["C", 0.6633, 0.6674, 0.5816], ["C", 0.8302, 0.9956, 0.5823], ["C", 0.6709, 0.1674, 0.5832], ["C", 0.8322, 0.5006, 0.5808], ["C", 0.9981, 0.8309, 0.5792], ["C", 0.9974, 0.3286, 0.5819], ["Si", 0.1659, 0.6661, 0.5401], ["Si", 0.3321, 0.9997, 0.5405], ["Si", 0.1666, 0.166, 0.54], ["Si", 0.3325, 0.5007, 0.5399], ["Si", 0.4999, 0.8333, 0.5414], ["Si", 0.5005, 0.3327, 0.5399], ["Si", 0.6661, 0.6679, 0.5403], ["Si", 0.8317, 0.9989, 0.5409], ["Si", 0.6683, 0.1667, 0.5411], ["Si", 0.8332, 0.5002, 0.5398], ["Si", 1.0, 0.8329, 0.5394], ["Si", 0.9989, 0.3314, 0.5404], ["C", 0.1667, 0.5, 0.5267], ["C", 0.3333, 0.8333, 0.5267], ["C", 0.1667, 1.0, 0.5267], ["C", 0.3333, 0.3333, 0.5267], ["C", 0.5, 0.6667, 0.5267], ["C", 0.5, 0.1667, 0.5267], ["C", 0.6667, 0.5, 0.5267], ["C", 0.8333, 0.8333, 0.5267], ["C", 0.6667, 1.0, 0.5267], ["C", 0.8333, 0.3333, 0.5267], ["C", 0.0, 0.6667, 0.5267], ["C", 0.0, 0.1667, 0.5267], ["Si", 0.1667, 0.5, 0.4856], ["Si", 0.3333, 0.8333, 0.4856], ["Si", 0.1667, 1.0, 0.4856], ["Si", 0.3333, 0.3333, 0.4856], ["Si", 0.5, 0.6667, 0.4856], ["Si", 0.5, 0.1667, 0.4856], ["Si", 0.6667, 0.5, 0.4856], ["Si", 0.8333, 0.8333, 0.4856], ["Si", 0.6667, 1.0, 0.4856], ["Si", 0.8333, 0.3333, 0.4856], ["Si", 0.0, 0.6667, 0.4856], ["Si", 0.0, 0.1667, 0.4856], ["C", 0.1667, 0.6667, 0.4719], ["C", 0.3333, 0.0, 0.4719], ["C", 0.1667, 0.1667, 0.4719], ["C", 0.3333, 0.5, 0.4719], ["C", 0.5, 0.8333, 0.4719], ["C", 0.5, 0.3333, 0.4719], ["C", 0.6667, 0.6667, 0.4719], ["C", 0.8333, 0.0, 0.4719], ["C", 0.6667, 0.1667, 0.4719], ["C", 0.8333, 0.5, 0.4719], ["C", 0.0, 0.8333, 0.4719], ["C", 0.0, 0.3333, 0.4719], ["Si", 0.1667, 0.6667, 0.4309], ["Si", 0.3333, 0.0, 0.4309], ["Si", 0.1667, 0.1667, 0.4309], ["Si", 0.3333, 0.5, 0.4309], ["Si", 0.5, 0.8333, 0.4309], ["Si", 0.5, 0.3333, 0.4309], ["Si", 0.6667, 0.6667, 0.4309], ["Si", 0.8333, 0.0, 0.4309], ["Si", 0.6667, 0.1667, 0.4309], ["Si", 0.8333, 0.5, 0.4309], ["Si", 0.0, 0.8333, 0.4309], ["Si", 0.0, 0.3333, 0.4309], ["C", 1.0, 0.5, 0.4174], ["C", 0.1667, 0.8333, 0.4174], ["C", 0.0, 0.0, 0.4174], ["C", 0.1667, 0.3333, 0.4174], ["C", 0.3333, 0.6667, 0.4174], ["C", 0.3333, 0.1667, 0.4174], ["C", 0.5, 0.5, 0.4174], ["C", 0.6667, 0.8333, 0.4174], ["C", 0.5, 1.0, 0.4174], ["C", 0.6667, 0.3333, 0.4174], ["C", 0.8333, 0.6667, 0.4174], ["C", 0.8333, 0.1667, 0.4174], ["Si", 1.0, 0.5, 0.3763], ["Si", 0.1667, 0.8333, 0.3763], ["Si", 0.0, 0.0, 0.3763], ["Si", 0.1667, 0.3333, 0.3763], ["Si", 0.3333, 0.6667, 0.3763], ["Si", 0.3333, 0.1667, 0.3763], ["Si", 0.5, 0.5, 0.3763], ["Si", 0.6667, 0.8333, 0.3763], ["Si", 0.5, 1.0, 0.3763], ["Si", 0.6667, 0.3333, 0.3763], ["Si", 0.8333, 0.6667, 0.3763], ["Si", 0.8333, 0.1667, 0.3763], ["C", 0.1667, 0.6667, 0.3626], ["C", 0.3333, 0.0, 0.3626], ["C", 0.1667, 0.1667, 0.3626], ["C", 0.3333, 0.5, 0.3626], ["C", 0.5, 0.8333, 0.3626], ["C", 0.5, 0.3333, 0.3626], ["C", 0.6667, 0.6667, 0.3626], ["C", 0.8333, 0.0, 0.3626], ["C", 0.6667, 0.1667, 0.3626], ["C", 0.8333, 0.5, 0.3626], ["C", 0.0, 0.8333, 0.3626], ["C", 0.0, 0.3333, 0.3626], ["H", 0.1667, 0.6667, 0.3394], ["H", 0.3333, 0.0, 0.3394], ["H", 0.1667, 0.1667, 0.3394], ["H", 0.3333, 0.5, 0.3394], ["H", 0.5, 0.8333, 0.3394], ["H", 0.5, 0.3333, 0.3394], ["H", 0.6667, 0.6667, 0.3394], ["H", 0.8333, 0.0, 0.3394], ["H", 0.6667, 0.1667, 0.3394], ["H", 0.8333, 0.5, 0.3394], ["H", 0.0, 0.8333, 0.3394], ["H", 0.0, 0.3333, 0.3394], ["Si", 0.0065, 0.4997, 0.0012], ["Si", 0.167, 0.8396, 0.9997], ["Si", 0.001, 0.0019, 0.0032], ["Si", 0.1711, 0.3325, 1.0], ["Si", 0.3302, 0.6736, 0.001], ["Si", 0.3367, 0.1693, 0.0012], ["Si", 0.4955, 0.5028, 0.9966], ["Si", 0.6674, 0.8356, 0.9982], ["Si", 0.5068, 0.0024, 0.9994], ["Si", 0.669, 0.3327, 1.0], ["Si", 0.8336, 0.6625, 0.0007], ["Si", 0.8394, 0.167, 0.9989], ["C", 0.1654, 0.672, 0.0146], ["C", 0.3384, 0.0017, 0.0132], ["C", 0.1712, 0.1693, 0.0155], ["C", 0.3331, 0.5045, 0.0129], ["C", 0.5021, 0.8347, 0.0133], ["C", 0.5027, 0.3381, 0.0122], ["C", 0.6661, 0.6668, 0.0117], ["C", 0.8316, 0.999, 0.0141], ["C", 0.6708, 0.168, 0.0131], ["C", 0.836, 0.498, 0.014], ["C", 0.9988, 0.8312, 0.0143], ["C", 0.0041, 0.3321, 0.0137], ["Si", 0.166, 0.6679, 0.055], ["Si", 0.3343, 0.9998, 0.0544], ["Si", 0.1676, 0.1678, 0.0553], ["Si", 0.3334, 0.5007, 0.0541], ["Si", 0.5008, 0.8336, 0.0544], ["Si", 0.5004, 0.3347, 0.054], ["Si", 0.666, 0.6667, 0.0537], ["Si", 0.8322, 0.9995, 0.0546], ["Si", 0.6675, 0.1668, 0.0542], ["Si", 0.8339, 0.4994, 0.0547], ["Si", 0.9996, 0.8321, 0.0549], ["Si", 0.0006, 0.3325, 0.0545], ["C", 0.1667, 0.5, 0.0682], ["C", 0.3333, 0.8333, 0.0682], ["C", 0.1667, 1.0, 0.0682], ["C", 0.3333, 0.3333, 0.0682], ["C", 0.5, 0.6667, 0.0682], ["C", 0.5, 0.1667, 0.0682], ["C", 0.6667, 0.5, 0.0682], ["C", 0.8333, 0.8333, 0.0682], ["C", 0.6667, 1.0, 0.0682], ["C", 0.8333, 0.3333, 0.0682], ["C", 0.0, 0.6667, 0.0682], ["C", 0.0, 0.1667, 0.0682], ["Si", 0.1667, 0.5, 0.1093], ["Si", 0.3333, 0.8333, 0.1093], ["Si", 0.1667, 1.0, 0.1093], ["Si", 0.3333, 0.3333, 0.1093], ["Si", 0.5, 0.6667, 0.1093], ["Si", 0.5, 0.1667, 0.1093], ["Si", 0.6667, 0.5, 0.1093], ["Si", 0.8333, 0.8333, 0.1093], ["Si", 0.6667, 1.0, 0.1093], ["Si", 0.8333, 0.3333, 0.1093], ["Si", 0.0, 0.6667, 0.1093], ["Si", 0.0, 0.1667, 0.1093], ["C", 0.1667, 0.6667, 0.123], ["C", 0.3333, 0.0, 0.123], ["C", 0.1667, 0.1667, 0.123], ["C", 0.3333, 0.5, 0.123], ["C", 0.5, 0.8333, 0.123], ["C", 0.5, 0.3333, 0.123], ["C", 0.6667, 0.6667, 0.123], ["C", 0.8333, 0.0, 0.123], ["C", 0.6667, 0.1667, 0.123], ["C", 0.8333, 0.5, 0.123], ["C", 0.0, 0.8333, 0.123], ["C", 0.0, 0.3333, 0.123], ["Si", 0.1667, 0.6667, 0.164], ["Si", 0.3333, 0.0, 0.164], ["Si", 0.1667, 0.1667, 0.164], ["Si", 0.3333, 0.5, 0.164], ["Si", 0.5, 0.8333, 0.164], ["Si", 0.5, 0.3333, 0.164], ["Si", 0.6667, 0.6667, 0.164], ["Si", 0.8333, 0.0, 0.164], ["Si", 0.6667, 0.1667, 0.164], ["Si", 0.8333, 0.5, 0.164], ["Si", 0.0, 0.8333, 0.164], ["Si", 0.0, 0.3333, 0.164], ["C", 1.0, 0.5, 0.1775], ["C", 0.1667, 0.8333, 0.1775], ["C", 0.0, 0.0, 0.1775], ["C", 0.1667, 0.3333, 0.1775], ["C", 0.3333, 0.6667, 0.1775], ["C", 0.3333, 0.1667, 0.1775], ["C", 0.5, 0.5, 0.1775], ["C", 0.6667, 0.8333, 0.1775], ["C", 0.5, 1.0, 0.1775], ["C", 0.6667, 0.3333, 0.1775], ["C", 0.8333, 0.6667, 0.1775], ["C", 0.8333, 0.1667, 0.1775], ["Si", 1.0, 0.5, 0.2186], ["Si", 0.1667, 0.8333, 0.2186], ["Si", 0.0, 0.0, 0.2186], ["Si", 0.1667, 0.3333, 0.2186], ["Si", 0.3333, 0.6667, 0.2186], ["Si", 0.3333, 0.1667, 0.2186], ["Si", 0.5, 0.5, 0.2186], ["Si", 0.6667, 0.8333, 0.2186], ["Si", 0.5, 1.0, 0.2186], ["Si", 0.6667, 0.3333, 0.2186], ["Si", 0.8333, 0.6667, 0.2186], ["Si", 0.8333, 0.1667, 0.2186], ["C", 0.1667, 0.6667, 0.2323], ["C", 0.3333, 0.0, 0.2323], ["C", 0.1667, 0.1667, 0.2323], ["C", 0.3333, 0.5, 0.2323], ["C", 0.5, 0.8333, 0.2323], ["C", 0.5, 0.3333, 0.2323], ["C", 0.6667, 0.6667, 0.2323], ["C", 0.8333, 0.0, 0.2323], ["C", 0.6667, 0.1667, 0.2323], ["C", 0.8333, 0.5, 0.2323], ["C", 0.0, 0.8333, 0.2323], ["C", 0.0, 0.3333, 0.2323], ["H", 0.1667, 0.6667, 0.2556], ["H", 0.3333, 0.0, 0.2556], ["H", 0.1667, 0.1667, 0.2556], ["H", 0.3333, 0.5, 0.2556], ["H", 0.5, 0.8333, 0.2556], ["H", 0.5, 0.3333, 0.2556], ["H", 0.6667, 0.6667, 0.2556], ["H", 0.8333, 0.0, 0.2556], ["H", 0.6667, 0.1667, 0.2556], ["H", 0.8333, 0.5, 0.2556], ["H", 0.0, 0.8333, 0.2556], ["H", 0.0, 0.3333, 0.2556], ["N", 0.9323, 0.5748, 0.6723], ["O", 0.4996, 0.9591, 0.7364], ["O", 0.167, 0.8728, 0.9635], ["O", 0.2341, 0.8788, 0.7529], ["O", 0.5941, 0.989, 0.676], ["O", 0.3556, 0.2832, 0.7496], ["O", 0.7939, 0.8395, 0.7342], ["O", 0.8535, 0.1596, 0.964], ["O", 0.8138, 0.3558, 0.9004], ["Si", 0.453, 0.4658, 0.8831], ["Hf", 0.6825, 0.672, 0.9367], ["O", 0.0011, 0.9742, 0.6282], ["Si", 0.7877, 0.9884, 0.8262], ["O", 0.2457, 0.5246, 0.9263], ["N", 0.979, 0.6929, 0.7291], ["Hf", 0.8472, 0.4647, 0.9411], ["O", 0.3239, 0.1577, 0.9655], ["Si", 0.3658, 0.0232, 0.8113], ["Si", 0.0368, 0.2389, 0.6555], ["O", 0.5277, 0.0032, 0.9637], ["N", 0.9644, 0.8324, 0.6781], ["O", 0.5635, 0.6109, 0.9014], ["Hf", 0.77, 0.4894, 0.8741], ["Si", 0.9759, 0.5478, 0.7482], ["Hf", 0.9281, 0.9425, 0.7674], ["O", 0.2206, 0.1531, 0.8651], ["N", 0.6632, 0.8284, 0.6372], ["N", 0.5435, 0.7185, 0.6992], ["O", 0.8151, 0.5931, 0.9129], ["Si", 0.3176, 0.4309, 0.9402], ["O", 0.1178, 0.4129, 0.8296], ["Hf", 0.9219, 0.3503, 0.8158], ["N", 0.4059, 0.5361, 0.8537], ["O", 0.2341, 0.8394, 0.6958], ["Si", 0.7355, 0.984, 0.6583], ["O", 0.4262, 0.932, 0.7931], ["O", 0.1912, 0.3306, 0.9643], ["N", 0.86, 0.145, 0.6375], ["Si", 0.1406, 0.8617, 0.7236], ["N", 0.133, 0.8132, 0.6315], ["O", 0.5385, 0.0728, 0.8895], ["N", 0.1055, 0.1569, 0.677], ["Hf", 0.3577, 0.5131, 0.7584], ["O", 0.4165, 0.8039, 0.8622], ["O", 0.0232, 0.4725, 0.7239], ["Si", 0.2841, 0.2265, 0.7818], ["N", 0.9941, 0.1776, 0.8986], ["O", 0.1149, 0.1032, 0.7819], ["N", 0.4827, 0.512, 0.9588], ["Si", 0.9925, 0.9934, 0.6923], ["O", 0.4782, 0.4878, 0.6278], ["Hf", 0.8039, 0.17, 0.8849], ["O", 0.378, 0.1557, 0.7926], ["O", 0.311, 0.7001, 0.9665], ["Si", 0.9871, 0.8262, 0.6423], ["O", 0.7533, 0.29, 0.6768], ["Si", 0.3779, 0.8671, 0.761], ["Si", 0.142, 0.4578, 0.7048], ["Hf", 0.2801, 0.2329, 0.7094], ["O", 0.9184, 0.9655, 0.8394], ["N", 0.0991, 0.0026, 0.7225], ["O", 0.7116, 0.0165, 0.9168], ["O", 0.6385, 0.831, 0.834], ["Si", 0.58, 0.9218, 0.941], ["O", 0.8655, 0.8439, 0.9173], ["Si", 0.289, 0.4739, 0.824], ["O", 0.8551, 0.4433, 0.8417], ["O", 0.9777, 0.4741, 0.6296], ["N", 0.6652, 0.842, 0.9594], ["N", 0.1454, 0.0382, 0.917], ["Hf", 0.0019, 0.847, 0.8298], ["O", 0.3954, 0.4034, 0.6753], ["Hf", 0.5832, 0.6279, 0.6658], ["O", 0.3689, 0.6472, 0.8117], ["Si", 0.1595, 0.1837, 0.8958], ["O", 0.8344, 0.9878, 0.6856], ["O", 0.8218, 0.6373, 0.9649], ["O", 0.3503, 0.2032, 0.6305], ["O", 0.2544, 0.6187, 0.6903], ["O", 0.2024, 0.9133, 0.8213], ["Hf", 0.1483, 0.6647, 0.6583], ["O", 0.8354, 0.6862, 0.6285], ["Hf", 0.4339, 0.8262, 0.7038], ["O", 0.8091, 0.9996, 0.7907], ["Hf", 0.0386, 0.8068, 0.9049], ["N", 0.5498, 0.3807, 0.8728], ["O", 0.2982, 0.6607, 0.631], ["Si", 0.8863, 0.6654, 0.6961], ["N", 0.8031, 0.1438, 0.8404], ["Si", 0.8385, 0.4206, 0.6542], ["O", 0.5621, 0.5948, 0.7498], ["O", 0.6878, 0.3552, 0.6315], ["Hf", 0.4098, 0.1575, 0.8744], ["Hf", 0.5507, 0.1569, 0.6648], ["O", 0.0468, 0.3716, 0.6757], ["O", 0.2655, 0.9095, 0.888], ["Si", 0.176, 0.6067, 0.9438], ["Si", 0.1719, 0.0268, 0.9529], ["O", 0.0976, 0.6659, 0.9207], ["O", 0.9126, 0.7884, 0.7919], ["N", 0.1778, 0.3279, 0.6308], ["N", 0.9379, 0.4692, 0.7794], ["N", 0.0212, 0.0132, 0.9674], ["Si", 0.4704, 0.7169, 0.8416], ["N", 0.7065, 0.6046, 0.6974], ["O", 0.4187, 0.1703, 0.691], ["N", 0.3166, 0.3437, 0.9075], ["O", 0.4903, 0.0311, 0.6298], ["N", 0.0236, 0.5042, 0.9642], ["Si", 0.6558, 0.6932, 0.7229], ["Si", 0.4135, 0.8983, 0.8895], ["O", 0.3444, 0.7035, 0.7509], ["O", 0.6822, 0.3354, 0.9643], ["O", 0.9439, 0.7195, 0.8656], ["O", 0.4635, 0.103, 0.8388], ["Si", 0.3336, 0.3387, 0.6436], ["Hf", 0.9068, 0.0394, 0.9353], ["N", 0.3112, 0.3861, 0.7957], ["O", 0.4431, 0.8319, 0.9188], ["N", 0.2313, 0.3971, 0.7238]]}, "definitions": "The barrier for holes is the channel's valence edge less the insulator's, and that for electrons is the insulator's conduction edge less the channel's. By our own rule, the glass's valence edge passes over one filled level for every 20 anions, which in oxides usually puts it 0.2 to 0.7 eV under the highest, and with nitrogen can put it further. Its conduction edge passes over up to as many empty levels that are spread over fewer than ten atoms.", "run_times": ["r²SCAN and HSE06 on the channel's crystal (8 atoms): 8 s on 16 vCPUs (Intel Xeon).", "melt, quench and vibrations of the glass with PET-MAD, 6 runs (115 atoms): 2,382 to 3,202 s each on 4 vCPUs (AMD EPYC).", "r²SCAN relaxation of the glass in the DFT code, 6 runs (115 atoms): 391 to 958 s each on 16 vCPUs (Intel Xeon).", "levels of the glass in the DFT code, once with HSE06 and twice with dielectric-dependent PBE0, 6 runs (115 atoms): 568 to 1,178 s each on 16 vCPUs (Intel Xeon).", "melt and quench of the insulator on the channel with PET-MAD, 10 runs (288 atoms): 1,034 to 2,048 s each on 16 vCPUs (AMD EPYC, Intel Xeon).", "r²SCAN relaxation of the stack in the DFT code, 10 runs (384 atoms): 244 to 732 s each on 16 vCPUs (Intel Xeon)."]}